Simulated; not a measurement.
{"property": "hyperfine couplings of a paramagnetic defect, as ESR and ENDOR would see them", "host": "β-Ga₂O₃", "formula": "Ga2O3", "defect": "Zn on a site of Ga", "symbol": "Zn_Ga", "charge": 1, "spin_S": "1", "lies_on": "site 1 of Ga's 2 kinds (4 O at a mean 1.84 Å in the crystal)", "method": "Every coupling is calculated by DFT, and not measured, in the plane-wave PAW program VASP 6.6.1 (a patched build), with the tensors as in Szász, Hornos, Marsman and Gali (Phys. Rev. B 88, 075202). Each is under its method's name: the screened hybrid HSE06; DD-PBE0, an unscreened hybrid with a share of 1/ε∞ = 0.265 of exact exchange (with ε∞ from r²SCAN in our DFT code); the meta-GGA r²SCAN; or the GGA PBEsol. With less exact exchange a trapped carrier tends to spread further. The cell has 170 sites, on r²SCAN's lattice from our DFT code, with the Γ point alone, a cutoff of 405 eV and the PAW files Ga_d_GW, O and Zn_GW. The starting structure and the spin came from an earlier search over sites, shapes and spins, in r²SCAN and HSE06 in our DFT code. HSE06 relaxed it at that spin, aiming at forces under 0.05 eV/Å. Each method was then made self-consistent at that one structure and spin, from HSE06's orbitals. The contact term includes VASP's perturbative term for the core's polarisation at O, which VASP finds with a GGA's potential in every method. It leaves out the frozen core's polarisation at Ga and Zn. No zero-field splitting is given, since this method can't give one for spins on heavier atoms or on separate anions. The calculation is scalar-relativistic, with no spin–orbit coupling, and so has no g shift and no orbital term. It has no vibrations either. Nuclear spins, moments and abundances are from EasySpin's table, after Stone (IAEA INDC(NDS)-0658 and 0650). For Zn the quadrupole moment is from Stone's later table (INDC(NDS)-0833).", "lab_check": "For nuclei other than transition-metal guests' own, the method passed its check against 73 measured couplings of 45 centres: HSE06's median error in a coupling's size was 7%, with 65 within 30%. DD-PBE0's was 7%, r²SCAN's 10% and PBEsol's 19%. HSE06's median error in 16 measured quadrupole couplings' sizes was 8%, and 58 of 71 centres had the point group of their source's model. Signs weren't checked, and many of the measured values were read from abstracts or from others' tables. Another 8 measured centres have no finished calculation.", "known_error": "In tests in HSE06 on a few centres, the largest coupling of the atom with the most spin changed by up to 7% in a cell twice as large (5 centres, in SiC, AlN, Si₃N₄ and HfO₂), by up to 3% with a higher cutoff and finer grids (9 centres), and by under 1% when relaxed further (10). In the first two of those tests, weaker couplings changed by up to 11% and 6%. All of those were at the Γ point. For five more centres in smaller cells of InGaZnO₄, In₂O₃ and ZnO, three of them at a mean-value point, the higher cutoff and finer grids changed none by over 4%. In narrower gaps the spin reaches further, and the errors are larger: for Se⁺ in Si, in PBEsol, 512 sites on a mesh changed the nearest Si's coupling by about 20%, and a weaker one by over a factor of two. Each PAW file was tested on a few small radicals or free ions, against all-electron X2C in PySCF in the same functional, with the coupling's operator by our own code. Each isotope below has VASP's error in a for the worst test with s-like spin, and for the worst with pure p or d spin, whose a comes from polarisation alone, where there was such a test. Those errors are percentages of the all-electron HSE06 value, and a positive one lies on the side away from zero. With p or d spin, much of r²SCAN's and PBEsol's difference from HSE06 in a is this error in the core's treatment, so b and the atoms' spins compare the functionals more fairly. The field gradients weren't tested in that way. Quadrupole couplings of B, Zn, Ga, Ge and In may be somewhat off. Searching 61 defects again, with three times the random moves, found a lower state at 7 of their 183 stable charges (4%).", "definitions": "Couplings are for H = S·A·I, with the state's whole spin S, and include the sign of the isotope's magnetic moment. The isotropic part a is the contact term. The axial part b is half of the dipolar principal value of largest size, so an axial tensor has a + 2b along its axis and a − b across it. At g = 2, 28.0 MHz splits a line by 1 mT. Vzz is the electric field gradient's principal value of largest size, and η is |Vxx − Vyy|/|Vzz|. In the methods other than HSE06, b and Vzz are from the principal values whose axes lie nearest to HSE06's. An atom's spin is the net spin, in electrons, of all the space that is nearer to it than to any other atom, so a vacancy's is shared among its neighbours. The parts by angular momentum are those within its PAW sphere, which misses much of a diffuse orbital and can take in some of a neighbour's. Places are in Å from the defect's middle. They and the axes are in the Cartesian frame of the primitive cell below. A small v is a vacancy.", "structure_in_HSE06": {"in_words": "One Zn lies on a 4-fold site of Ga, with 4 O at 1.85 to 2.01 Å.", "atoms_as_element_x_y_z_spin": ["Zn 0.00 0.00 0.00 0.01", "O -0.29 0.00 -1.83 0.02", "O -1.27 0.00 1.41 0.00", "O 1.15 1.57 0.51 0.71", "O 1.15 -1.57 0.50 0.71", "O 0.64 1.53 2.82 0.23", "O 0.64 -1.52 2.83 0.23"]}, "spin_on_all_atoms_by_element": {"HSE06": {"Ga": -0.04, "O": 2.04, "Zn": 0.01}, "DD-PBE0": {"Ga": -0.04, "O": 2.04, "Zn": 0.01}, "r²SCAN": {"Ga": -0.05, "O": 2.03, "Zn": 0.02}, "PBEsol": {"Ga": -0.03, "O": 2.0, "Zn": 0.03}}, "isotopes": {"⁶⁷Zn": {"I": "5/2", "γ/2π_MHz/T": 2.669, "Q_barn": 0.122, "natural_abundance_percent": 4.1, "tests_on_radicals": {"with s-like spin": {"all_electron_a_in_HSE06_MHz": 577, "VASP's_error_percent": {"HSE06": -2, "r²SCAN": -1, "PBEsol": 0}}, "VASP's_error_in_b_in_HSE06_percent": 3}}, "¹⁷O": {"I": "5/2", "γ/2π_MHz/T": -5.774, "Q_barn": -0.0256, "natural_abundance_percent": 0.038, "tests_on_radicals": {"with s-like spin": {"all_electron_a_in_HSE06_MHz": -275, "VASP's_error_percent": {"HSE06": 3, "r²SCAN": 15, "PBEsol": 6}}, "with pure p spin": {"all_electron_a_in_HSE06_MHz": -58.8, "VASP's_error_percent": {"HSE06": 5, "r²SCAN": 69, "PBEsol": 19}}, "VASP's_error_in_b_in_HSE06_percent": 2}}, "⁶⁹Ga": {"I": "3/2", "γ/2π_MHz/T": 10.248, "Q_barn": 0.171, "natural_abundance_percent": 60.108, "tests_on_radicals": {"with s-like spin": {"all_electron_a_in_HSE06_MHz": 1783, "VASP's_error_percent": {"HSE06": -1, "r²SCAN": -3, "PBEsol": 0}}, "with pure p spin": {"all_electron_a_in_HSE06_MHz": -310, "VASP's_error_percent": {"HSE06": 22, "r²SCAN": 31, "PBEsol": 5}}, "VASP's_error_in_b_in_HSE06_percent": -2}}}, "about_the_shells": "No symmetry was imposed on the runs. The approximate point group has those of the crystal's operations that keep the nearby atoms within 0.07 Å (0.2 Å in a flexible network, if its bonds match), and the main spins and their couplings within 15%, in HSE06 or on a mesh if one was run. Spins and tensors are averaged over it, since the supercell and its k-point often have less symmetry than the defect. Where they split like nuclei by more than that, the group found is too low. A shell is the nuclei of one element that lie about as far from the defect's middle and whose principal values match within about 5% of the largest, by symmetry or by chance. Its values are their mean, and its place, neighbours and axis are those of one of them. Only the defect's own atoms, those with the most spin and the most strongly coupled are given, and none that lies nearly as close to the defect's image in the next cell. The values are for one frozen structure, whose spin can be gathered on fewer atoms than ESR finds. A real centre that hops or tunnels between like distortions shows their average, and one on another of the host's sites may differ.", "approximate_point_group": "Cs", "shells": [{"nucleus": "⁶⁷Zn", "count": 1, "role": "the defect's own", "place_Å": "0.00 0.00 0.00", "from_the_nearest_atom_with_the_most_spin_Å": 2.01, "neighbours": "4 O at 1.85 to 2.01 Å", "spin_on_each_atom": {"HSE06": 0.006, "DD-PBE0": 0.005, "r²SCAN": 0.02, "PBEsol": 0.028}, "spin_in_its_sphere_in_HSE06": {"s": -0.006, "p": -0.01, "d": 0.021}, "isotropic_a_MHz": {"HSE06": -12.5, "DD-PBE0": -12.4, "r²SCAN": -12.9, "PBEsol": -10.3}, "axial_b_MHz": {"HSE06": 0.65, "DD-PBE0": 0.62, "r²SCAN": 1.24, "PBEsol": 1.52}, "principal_values_in_HSE06_MHz": [-13.4, -12.8, -11.2], "axis_of_b_in_HSE06": "-0.02 0.00 1.00", "quadrupole_coupling_eQVzz/h_MHz": {"HSE06": -26.6, "DD-PBE0": -26.9, "r²SCAN": -23.1, "PBEsol": -21.0}, "η_in_HSE06": 0.35}, {"nucleus": "¹⁷O", "count": 2, "role": "the one with the most spin in HSE06", "place_Å": "1.15 -1.57 0.50", "neighbours": "2 Ga at 1.91 to 2.04 Å and 1 Zn at 2.01 Å", "spin_on_each_atom": {"HSE06": 0.71, "DD-PBE0": 0.722, "r²SCAN": 0.624, "PBEsol": 0.53}, "spin_in_its_sphere_in_HSE06": {"s": 0.014, "p": 0.592}, "isotropic_a_MHz": {"HSE06": -35.2, "DD-PBE0": -35.9, "r²SCAN": -49.0, "PBEsol": -18.8}, "core's_part_of_a_in_HSE06_MHz": 47.8, "axial_b_MHz": {"HSE06": -55.5, "DD-PBE0": -56.4, "r²SCAN": -49.2, "PBEsol": -40.9}, "principal_values_in_HSE06_MHz": [-146, 20.4, 20.2], "axis_of_b_in_HSE06": "-0.24 -0.02 0.97", "quadrupole_coupling_eQVzz/h_MHz": {"HSE06": -9.56, "DD-PBE0": -9.85, "r²SCAN": -7.56, "PBEsol": -5.15}, "η_in_HSE06": 0.31}, {"nucleus": "¹⁷O", "count": 2, "place_Å": "0.64 1.53 2.82", "from_the_nearest_atom_with_the_most_spin_Å": 2.37, "neighbours": "3 Ga at 1.87 to 2.03 Å", "spin_on_each_atom": {"HSE06": 0.234, "DD-PBE0": 0.227, "r²SCAN": 0.254, "PBEsol": 0.262}, "spin_in_its_sphere_in_HSE06": {"s": 0.008, "p": 0.206}, "isotropic_a_MHz": {"HSE06": -27.3, "DD-PBE0": -27.5, "r²SCAN": -30.3, "PBEsol": -18.7}, "core's_part_of_a_in_HSE06_MHz": 17.0, "axial_b_MHz": {"HSE06": -19.9, "DD-PBE0": -19.4, "r²SCAN": -21.1, "PBEsol": -20.8}, "principal_values_in_HSE06_MHz": [-67.1, -7.41, -7.29], "axis_of_b_in_HSE06": "-0.22 -0.02 0.97", "quadrupole_coupling_eQVzz/h_MHz": {"HSE06": 1.28, "DD-PBE0": 1.38, "r²SCAN": 1.0, "PBEsol": 1.03}, "η_in_HSE06": 0.18}, {"nucleus": "⁶⁹Ga", "count": 2, "place_Å": "0.12 -3.11 0.03", "from_the_nearest_atom_with_the_most_spin_Å": 1.91, "neighbours": "4 O at 1.81 to 1.91 Å", "spin_on_each_atom": {"HSE06": -0.006, "DD-PBE0": -0.006, "r²SCAN": -0.006, "PBEsol": -0.004}, "spin_in_its_sphere_in_HSE06": {"s": -0.004, "p": -0.008, "d": 0.003}, "isotropic_a_MHz": {"HSE06": -31.9, "DD-PBE0": -31.9, "r²SCAN": -32.5, "PBEsol": -27.0}, "axial_b_MHz": {"HSE06": 0.42, "DD-PBE0": 0.43, "r²SCAN": 0.53, "PBEsol": 0.55}, "principal_values_in_HSE06_MHz": [-32.8, -32.0, -31.1], "quadrupole_coupling_eQVzz/h_MHz": {"HSE06": 30.8, "DD-PBE0": 31.3, "r²SCAN": 27.6, "PBEsol": 25.1}, "η_in_HSE06": 0.67}, {"nucleus": "⁶⁹Ga", "count": 1, "place_Å": "1.61 0.00 3.30", "from_the_nearest_atom_with_the_most_spin_Å": 3.23, "neighbours": "4 O at 1.82 to 1.87 Å", "spin_on_each_atom": {"HSE06": -0.005, "DD-PBE0": -0.005, "r²SCAN": -0.005, "PBEsol": -0.003}, "spin_in_its_sphere_in_HSE06": {"s": -0.003, "p": -0.005, "d": 0.003}, "isotropic_a_MHz": {"HSE06": -29.8, "DD-PBE0": -29.0, "r²SCAN": -35.2, "PBEsol": -29.5}, "axial_b_MHz": {"HSE06": 0.46, "DD-PBE0": 0.45, "r²SCAN": 0.65, "PBEsol": 0.68}, "principal_values_in_HSE06_MHz": [-30.3, -30.1, -28.9], "axis_of_b_in_HSE06": "-0.19 0.00 0.98", "quadrupole_coupling_eQVzz/h_MHz": {"HSE06": -23.1, "DD-PBE0": -23.1, "r²SCAN": -22.2, "PBEsol": -21.7}, "η_in_HSE06": 0.33}, {"nucleus": "⁶⁹Ga", "count": 2, "place_Å": "3.18 -1.53 0.68", "from_the_nearest_atom_with_the_most_spin_Å": 2.04, "neighbours": "6 O at 1.92 to 2.06 Å", "spin_on_each_atom": {"HSE06": -0.005, "DD-PBE0": -0.005, "r²SCAN": -0.006, "PBEsol": -0.004}, "spin_in_its_sphere_in_HSE06": {"s": -0.003, "p": -0.005}, "isotropic_a_MHz": {"HSE06": -24.1, "DD-PBE0": -24.0, "r²SCAN": -24.6, "PBEsol": -22.0}, "axial_b_MHz": {"HSE06": 0.14, "DD-PBE0": 0.14, "r²SCAN": 0.18, "PBEsol": 0.14}, "principal_values_in_HSE06_MHz": [-24.4, -24.2, -23.9], "quadrupole_coupling_eQVzz/h_MHz": {"HSE06": 11.6, "DD-PBE0": 11.7, "r²SCAN": 10.8, "PBEsol": 10.6}, "η_in_HSE06": 0.96}, {"nucleus": "⁶⁹Ga", "count": 2, "place_Å": "1.59 3.06 3.32", "from_the_nearest_atom_with_the_most_spin_Å": 3.22, "neighbours": "4 O at 1.82 to 1.87 Å", "spin_on_each_atom": {"HSE06": -0.003, "DD-PBE0": -0.003, "r²SCAN": -0.003, "PBEsol": -0.001}, "spin_in_its_sphere_in_HSE06": {"s": -0.002, "p": -0.003, "d": 0.001}, "isotropic_a_MHz": {"HSE06": -13.7, "DD-PBE0": -13.3, "r²SCAN": -16.5, "PBEsol": -14.4}, "axial_b_MHz": {"HSE06": 0.28, "DD-PBE0": 0.27, "r²SCAN": 0.36, "PBEsol": 0.4}, "principal_values_in_HSE06_MHz": [-14.0, -13.9, -13.1], "axis_of_b_in_HSE06": "-0.15 0.27 0.95", "quadrupole_coupling_eQVzz/h_MHz": {"HSE06": 20.9, "DD-PBE0": 20.8, "r²SCAN": 20.3, "PBEsol": 20.2}, "η_in_HSE06": 0.81}, {"nucleus": "⁶⁹Ga", "count": 2, "place_Å": "-1.38 -1.50 2.72", "from_the_nearest_atom_with_the_most_spin_Å": 3.36, "neighbours": "6 O at 1.93 to 2.09 Å", "spin_on_each_atom": {"HSE06": -0.002, "DD-PBE0": -0.002, "r²SCAN": -0.003, "PBEsol": -0.002}, "spin_in_its_sphere_in_HSE06": {"s": -0.001, "p": -0.002}, "isotropic_a_MHz": {"HSE06": -9.27, "DD-PBE0": -8.96, "r²SCAN": -11.5, "PBEsol": -10.8}, "axial_b_MHz": {"HSE06": 0.2, "DD-PBE0": 0.2, "r²SCAN": 0.2, "PBEsol": 0.17}, "principal_values_in_HSE06_MHz": [-9.61, -9.32, -8.86], "axis_of_b_in_HSE06": "0.70 0.25 -0.67", "quadrupole_coupling_eQVzz/h_MHz": {"HSE06": -15.4, "DD-PBE0": -15.5, "r²SCAN": -14.8, "PBEsol": -14.5}, "η_in_HSE06": 0.44}], "agreement_between_methods": {"about": "Each is against HSE06. The overlap is 1 − Σ|s − s′|/Σ(|s| + |s′|) over all atoms, and is 1 where their spins are the same. The counts and the mean are over the shells above that have a principal value of 5 MHz or more in HSE06, and the mean is of the changes' sizes, in the principal value whose axis lies nearest to that of HSE06's largest. DD-PBE0 has nearly HSE06's share of exact exchange in this host, so their agreement is little test.", "DD-PBE0": {"overlap_of_the_atoms'_spins": 0.99, "shells_with_the_same_sign_of_a": "8 of 8", "same_strongest_shell": true, "mean_change_in_the_largest_principal_value_percent": 2}, "r²SCAN": {"overlap_of_the_atoms'_spins": 0.92, "shells_with_the_same_sign_of_a": "8 of 8", "same_strongest_shell": true, "mean_change_in_the_largest_principal_value_percent": 11}, "PBEsol": {"overlap_of_the_atoms'_spins": 0.83, "shells_with_the_same_sign_of_a": "8 of 8", "same_strongest_shell": true, "mean_change_in_the_largest_principal_value_percent": 12}}, "host_crystal": {"space_group": "C2/m", "primitive_cell_Å": ["0.0000 3.0398 0.0000", "-1.3888 0.0000 5.6410", "6.1283 -1.5199 0.0022"], "supercell_matrix": [[-2, -2, -1], [-4, 1, 0], [1, -1, -2]], "nearest_image_Å": 12.6}, "run_times": ["a rough start in PBEsol or PBEsol+U, an HSE06 relaxation, and the couplings in HSE06 and then in the three other methods, in VASP (170 atoms): 10,261 s on 32 vCPUs (AMD EPYC)."]}